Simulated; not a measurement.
{"formula": "Li4PtCrO6", "space_group": "C2", "property": "band gap", "method": {"name": "HSE06, without phonons or spin–orbit coupling, but for the values that name the coupling", "program": "dft", "known_error": "In our tests on 44 magnetic insulators of 3d metals, HSE06 missed the measured gap, mostly an edge of absorption, by 0.7 eV on average, and was usually too wide."}, "notes": ["The least direct gap is taken within one spin.", "HSE06 can hold up moments and open a false gap in a compound that is really a metal, as many with one d electron or a mixed valence are.", "That is with the moments along c, and is only an estimate, since a magnet's band edges may be other states in the two methods.", "Coordinates of k are in the reciprocal axes of the conventional cell.", "The remaining notes are on the crystal's structure and ground state.", "r²SCAN can choose the wrong magnetic order, or give one to a crystal that really has none."], "caution": "The crystal's structure or ground state is in some doubt; see the notes after the results.", "structure": {"cell": {"a": 5.03, "b": 8.751, "c": 5.047, "beta": 109.48}, "sites": [["Li", "2a", 0, 0, 0], ["Li", "2a", 0, 0.3204, 0], ["Li", "2a", 0, 0.656, 0], ["Li", "2b", 0, 0.1563, 0.5], ["Pt", "2b", 0, 0.4921, 0.5], ["Cr", "2b", 0, 0.8241, 0.5], ["O", "4c", 0.2287, 0.6646, 0.7334], ["O", "4c", 0.2389, 0.8284, 0.274], ["O", "4c", 0.2583, 0.4808, 0.267]], "relaxed_in": "r²SCAN", "starting_structure": "a calculated one from the Open Quantum Materials Database"}, "values": {"band_gap_eV": 1.79, "gap_type": "indirect", "valence_top_at": "zone-boundary point k = (0, 1, 0)", "conduction_bottom_at": "Γ", "least_direct_gap_eV": 1.95, "least_direct_gap_at": "zone-boundary point k = (0, 1, 0)", "band_gap_with_spin_orbit_eV": 1.78}, "ground_state": {"method": "r²SCAN", "program": "dft", "energy_above_hull_meV_per_atom": 36, "band_gap_eV": 0.15, "band_gap_with_spin_orbit_eV": 0.14, "magnetic_order": "ferromagnetic", "kind_of_order_is_decided_in_this_method": false}, "notes_on_the_results": {"notes": ["Both edges belong to the majority spin.", "The gap with spin–orbit coupling is HSE06's, less the 0.01 eV that the coupling takes from the gap in r²SCAN on this structure.", "The coupling changes the ground state's gap by at most a third, and on average narrows its direct gaps by under a third of the least one, so the bands are taken not to be inverted by it.", "The remaining notes are on the crystal's structure and ground state.", "The magnetic order is undecided, since the lowest states are too close to rank with confidence.", "The gap depends on the order: in r²SCAN and on the same k-points, another state, with opposed spins and no net moment, has a gap that is 0.13 eV wider."]}, "run_times": {"this_property": ["HSE06 single point (12 atoms, 4×4×4 k-mesh, spin-polarised): 42 s on 16 vCPUs (Intel Xeon)."]}}